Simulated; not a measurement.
{"material": "PdIn on 6H-SiC(000-1)", "family": "contacts to silicon carbide", "design": {"semiconductor": "6H-SiC", "face": "(000-1)", "contact": "PdIn"}, "name": "PdIn on 6H-SiC(000-1)", "semiconductor": "6H-SiC", "semiconductor_face": "(000-1)", "contact": "PdIn", "contact_structure": "CsCl type", "contact_space_group": "Pm-3m", "spin": "none, so any magnetic order is left out", "terminating_element": null, "segregated_element": null, "method": "Periodic cells of alternating semiconductor and contact, each with two interfaces and its own orientation of the contact, which takes the strain. The learned potential PET-MAD chose each cell's endings and arrangement. Our DFT code then relaxed all but the semiconductor's middle in r²SCAN (PAW, 480 eV). A barrier joins r²SCAN's Fermi level to the bulk's HSE06 band edges through the electrostatic potential in that middle, with spin–orbit coupling in the valence edge. It is the named face's, and the interface energy is the mean of that face's and the opposite one's. The interface energy is against the bulk semiconductor and the strained contact, whose strain energy is the learned potential's, at the chemical potentials given, which are in the middle of any range that is left free, and against the pure element for any added atoms. That with no reservoir has each cell at the potentials that favour it least, of those that the two crystals allow. A relaxation has settled once its forces are under 0.12 eV/Å and the next step promises under 0.03 eV, or once they are under 0.35 eV/Å and two steps have gained under 0.03 eV.", "check_against_measurements": {"summary": "This method failed its comparison with measurements on such contacts. Against 8 published barriers of cleanly laid or reacted contacts on bare 6H-SiC, it was 0.39 eV off (root mean square), and 0.18 eV too high on average. Seven more, on oxygen-covered 3C-SiC, were 0.71 eV too low. Over all 15, the difference between two contacts was 0.51 eV off, which is worse than the 0.41 eV of predicting none, and had the right sign in only 12 of 23 pairs that differ by 0.2 eV or more. Most compounds, and interface energies, are unchecked. The calculated gaps are 0.11 to 0.14 eV under the measured ones in Hara's thesis (Kyoto University). So these values are this method's, and aren't known to be a real contact's.", "properties": {}}, "notes": ["on this polar face the barrier is rough, as the potential's slope in the semiconductor's middle is followed in a straight line to the face", "every interface is clean and at 0 K; the search lets the outer 3 to 4 Å of each crystal mix, which for a reactive metal can take up most or all of the contact, as that may be only 11 Å thick", "the search is short and can miss the lowest arrangement, and the barriers have no image lowering or band bending", "the k-mesh is shifted to leave out the zone's centre, so states at a band's very edge aren't sampled; a negative barrier means that the Fermi level lies in the band, and its size is rough", "VASP supplied the band edges' small steps from the k-mesh to the true extrema, and the spin–orbit shift", "the search could add or remove outer atoms, so the element that meets the contact needn't be the one that usually ends this face"], "electron_barrier_eV": 1.32, "hole_barrier_eV": 1.59, "hse06_band_gap_eV": 2.91, "interface_energy_J_per_m2": 1.59, "interface_energy_with_no_reservoir_J_per_m2": 2.32, "values_are": "means over the cells", "cells_without_a_result": 0, "barrier_standard_error_eV": 0.26, "barrier_standard_error_is": "from these cells' scatter", "chemical_potentials_against_the_elements_eV": {"Si": -0.36, "C": -0.36, "Pd": -0.57, "In": -0.57}, "cells": [{"contact_face": "(111)", "contact_strains_percent": [-0.1, -0.1], "area_angstrom2": 73.8, "formula": "C72In24Pd30Si81", "electron_barrier_eV": 1.07, "hole_barrier_eV": 1.84, "interface_energy_J_per_m2": 1.59, "rough_electron_barrier_at_the_opposite_face_eV": 1.28, "k_mesh": [4, 4, 1], "largest_force_eV_per_angstrom": 0.163, "relaxation_settled": true, "thickest_mixed_layer_angstrom": 0.0, "contact_atoms": 54, "contact_atoms_over_3.6_angstrom_from_the_semiconductors": 34, "structure_from_the_learned_potential": {"lattice_angstrom": [[9.23, 0.0, 0.0], [4.615, 7.993, 0.0], [2.662, 2.312, 35.509]], "species": ["In", "In", "In", "In", "Pd", "Pd", "In", "In", "In", "In", "Pd", "Pd", "Pd", "Pd", "Pd", "Pd", "Si", "Si", "Si", "Si", "Si", "Si", "Si", "Si", "Si", "C", "C", "C", "C", "C", "C", "C", "C", "C", "Si", "Si", "Si", "Si", "Si", "Si", "Si", "Si", "Si", "C", "C", "C", "C", "C", "C", "C", "C", "C", "Si", "Si", "Si", "Si", "Si", "Si", "Si", "Si", "Si", "C", "C", "C", "C", "C", "C", "C", "C", "C", "Si", "Si", "Si", "Si", "Si", "Si", "Si", "Si", "Si", "C", "C", "C", "C", "C", "C", "C", "C", "C", "Si", "Si", "Si", "Si", "Si", "Si", "Si", "Si", "Si", "C", "C", "C", "C", "C", "C", "C", "C", "C", "Si", "Si", "Si", "Si", "Si", "Si", "Si", "Si", "Si", "C", "C", "C", "C", "C", "C", "C", "C", "C", "Si", "Si", "Si", "Si", "Si", "Si", "Si", "Si", "Si", "C", "C", "C", "C", "C", "C", "C", "C", "C", "Si", "Si", "Si", "Si", "Si", "Si", "Si", "Si", "Si", "C", "C", "C", "C", "C", "C", "C", "C", "C", "Si", "Si", "Si", "Si", "Si", "Si", "Si", "Si", "Si", "Pd", "Pd", "Pd", "Pd", "Pd", "Pd", "Pd", "In", "In", "In", "In", "Pd", "Pd", "Pd", "In", "In", "In", "In", "Pd", "Pd", "Pd", "Pd", "In", "In", "In", "In", "Pd", "Pd", "Pd", "Pd", "In", "In", "In", "In", "Pd", "Pd", "Pd", "Pd"], "cartesian_positions_angstrom": [[12.677, 7.301, -15.4], [8.146, 7.323, -15.116], [10.431, 3.353, -15.18], [5.728, 3.297, -15.13], [5.75, 5.958, -14.326], [8.053, 1.984, -14.327], [8.089, 4.646, -13.264], [1.086, 0.62, -13.23], [5.788, 0.629, -13.164], [3.423, 4.66, -13.184], [3.451, 1.964, -12.776], [12.715, 7.314, -12.738], [7.782, 7.189, -12.425], [10.163, 3.146, -12.456], [10.322, 5.964, -12.369], [5.866, 3.391, -12.301], [3.092, 1.786, -10.454], [6.211, 7.133, -10.44], [9.283, 1.821, -10.453], [12.31, 7.109, -10.435], [10.73, 4.444, -10.411], [9.217, 7.073, -10.404], [6.134, 1.819, -10.373], [4.644, 4.405, -10.373], [7.622, 4.403, -10.363], [4.648, 6.218, -9.839], [7.709, 0.921, -9.842], [3.067, 3.564, -9.79], [1.556, 0.903, -9.786], [4.618, 0.877, -9.786], [9.195, 3.569, -9.741], [7.685, 6.183, -9.74], [10.784, 6.227, -9.743], [6.135, 3.544, -9.632], [4.627, 6.218, -7.902], [7.699, 0.901, -7.904], [1.542, 0.893, -7.889], [3.074, 3.556, -7.881], [4.616, 0.886, -7.879], [10.772, 6.22, -7.862], [9.218, 3.557, -7.848], [7.688, 6.208, -7.846], [6.145, 3.549, -7.783], [4.616, 7.995, -7.284], [3.088, 5.334, -7.267], [6.163, 0.009, -7.267], [10.766, 2.668, -7.262], [7.692, 7.993, -7.262], [9.234, 5.333, -7.238], [4.596, 2.655, -7.237], [6.147, 5.337, -7.229], [7.694, 2.657, -7.229], [-0.0, 0.001, -5.366], [1.539, 2.666, -5.355], [3.083, 5.331, -5.358], [3.078, 0.001, -5.355], [4.606, 2.66, -5.342], [6.15, 5.336, -5.337], [6.158, 0.005, -5.358], [7.696, 2.659, -5.337], [9.233, 5.332, -5.343], [7.695, 0.884, -4.722], [9.232, 3.554, -4.719], [10.774, 6.22, -4.727], [1.538, 0.888, -4.73], [3.074, 3.556, -4.722], [4.614, 6.223, -4.722], [4.616, 0.884, -4.722], [6.152, 3.551, -4.72], [7.693, 6.219, -4.719], [7.692, 0.888, -2.831], [9.23, 3.553, -2.831], [10.768, 6.217, -2.831], [1.538, 0.888, -2.831], [3.077, 3.553, -2.831], [4.615, 6.217, -2.831], [4.615, 0.888, -2.831], [6.153, 3.553, -2.831], [7.692, 6.217, -2.831], [6.153, 1.776, -2.204], [7.692, 4.441, -2.204], [9.23, 7.105, -2.204], [9.23, 1.776, -2.204], [10.768, 4.441, -2.204], [12.307, 7.105, -2.204], [3.077, 1.776, -2.204], [4.615, 4.441, -2.204], [6.153, 7.105, -2.204], [6.153, 1.776, -0.317], [7.692, 4.441, -0.317], [9.23, 7.105, -0.317], [9.23, 1.776, -0.317], [10.768, 4.441, -0.317], [12.307, 7.105, -0.317], [3.077, 1.776, -0.317], [4.615, 4.441, -0.317], [6.153, 7.105, -0.317], [0.0, 0.0, 0.307], [1.538, 2.664, 0.307], [3.077, 5.329, 0.307], [3.077, 0.0, 0.307], [4.615, 2.664, 0.307], [6.153, 5.329, 0.307], [6.153, 0.0, 0.307], [7.692, 2.664, 0.307], [9.23, 5.329, 0.307], [0.0, 0.0, 2.2], [1.538, 2.664, 2.2], [3.077, 5.329, 2.2], [3.077, 0.0, 2.2], [4.615, 2.664, 2.2], [6.153, 5.329, 2.2], [6.153, 0.0, 2.2], [7.692, 2.664, 2.2], [9.23, 5.329, 2.2], [6.153, 1.776, 2.831], [7.692, 4.441, 2.831], [9.23, 7.105, 2.831], [9.23, 1.776, 2.831], [10.768, 4.441, 2.831], [12.307, 7.105, 2.831], [3.077, 1.776, 2.831], [4.615, 4.441, 2.831], [6.153, 7.105, 2.831], [6.154, 1.773, 4.697], [7.701, 4.442, 4.712], [9.231, 7.105, 4.715], [9.228, 1.775, 4.716], [10.768, 4.44, 4.728], [12.305, 7.093, 4.712], [3.07, 1.781, 4.713], [4.615, 4.436, 4.716], [6.153, 7.103, 4.727], [7.686, 0.875, 5.32], [9.231, 3.55, 5.369], [10.767, 6.217, 5.366], [1.534, 0.894, 5.359], [3.076, 3.552, 5.369], [4.611, 6.207, 5.361], [4.61, 0.894, 5.319], [6.165, 3.55, 5.316], [7.699, 6.215, 5.359], [6.178, 3.547, 7.181], [4.602, 0.906, 7.187], [7.68, 0.861, 7.189], [1.529, 0.893, 7.253], [7.702, 6.217, 7.253], [4.61, 6.201, 7.257], [10.761, 6.218, 7.263], [9.23, 3.545, 7.268], [3.08, 3.555, 7.268], [6.168, 5.32, 7.832], [4.65, 2.675, 7.828], [3.068, 0.011, 7.837], [7.686, 2.621, 7.833], [4.608, 7.977, 7.84], [6.124, 0.021, 7.84], [12.297, 5.326, 7.915], [9.234, 5.326, 7.913], [10.766, 2.666, 7.918], [5.104, 2.88, 9.672], [7.654, 2.126, 9.68], [5.707, 0.311, 9.687], [6.069, 5.081, 9.696], [3.325, 0.032, 9.701], [9.09, 0.192, 9.709], [9.461, 5.251, 9.817], [12.087, 5.202, 9.82], [10.744, 2.877, 9.821], [4.545, 6.281, 11.104], [7.644, 6.109, 11.115], [1.664, 0.889, 11.14], [8.79, 3.413, 11.199], [3.44, 3.262, 11.204], [10.843, 6.726, 11.295], [6.164, 1.741, 11.721], [6.104, 4.3, 12.717], [4.021, 0.278, 12.716], [8.315, 0.341, 12.748], [10.763, 4.425, 12.933], [6.141, 6.985, 13.603], [3.917, 2.925, 13.892], [8.348, 2.941, 13.883], [1.517, 1.645, 14.454], [3.824, 5.661, 14.581], [8.432, 5.641, 14.592], [6.137, 1.564, 14.718], [8.476, 0.29, 15.596], [10.742, 4.301, 15.68], [3.772, 0.28, 15.52], [6.135, 4.302, 15.606], [6.134, 6.945, 16.506], [3.854, 2.967, 16.613], [10.738, 6.98, 16.492], [8.423, 2.966, 16.615], [6.175, 1.623, 17.637], [8.435, 5.638, 17.515], [1.518, 1.615, 17.307], [3.826, 5.675, 17.471], [8.455, 0.289, 18.504], [10.766, 4.31, 18.433], [3.829, 0.304, 18.389], [6.125, 4.315, 18.49], [3.872, 2.968, 19.428], [6.168, 6.944, 19.434], [8.427, 3.007, 19.467], [10.72, 6.962, 19.416]]}, "structure_relaxed_in_r2scan": {"lattice_angstrom": [[9.23, 0.0, 0.0], [4.615, 7.993, 0.0], [2.471, 2.242, 35.561]], "species": ["In", "In", "In", "In", "Pd", "Pd", "In", "In", "In", "In", "Pd", "Pd", "Pd", "Pd", "Pd", "Pd", "Si", "Si", "Si", "Si", "Si", "Si", "Si", "Si", "Si", "C", "C", "C", "C", "C", "C", "C", "C", "C", "Si", "Si", "Si", "Si", "Si", "Si", "Si", "Si", "Si", "C", "C", "C", "C", "C", "C", "C", "C", "C", "Si", "Si", "Si", "Si", "Si", "Si", "Si", "Si", "Si", "C", "C", "C", "C", "C", "C", "C", "C", "C", "Si", "Si", "Si", "Si", "Si", "Si", "Si", "Si", "Si", "C", "C", "C", "C", "C", "C", "C", "C", "C", "Si", "Si", "Si", "Si", "Si", "Si", "Si", "Si", "Si", "C", "C", "C", "C", "C", "C", "C", "C", "C", "Si", "Si", "Si", "Si", "Si", "Si", "Si", "Si", "Si", "C", "C", "C", "C", "C", "C", "C", "C", "C", "Si", "Si", "Si", "Si", "Si", "Si", "Si", "Si", "Si", "C", "C", "C", "C", "C", "C", "C", "C", "C", "Si", "Si", "Si", "Si", "Si", "Si", "Si", "Si", "Si", "C", "C", "C", "C", "C", "C", "C", "C", "C", "Si", "Si", "Si", "Si", "Si", "Si", "Si", "Si", "Si", "Pd", "Pd", "Pd", "Pd", "Pd", "Pd", "Pd", "In", "In", "In", "In", "Pd", "Pd", "Pd", "In", "In", "In", "In", "Pd", "Pd", "Pd", "Pd", "In", "In", "In", "In", "Pd", "Pd", "Pd", "Pd", "In", "In", "In", "In", "Pd", "Pd", "Pd", "Pd"], "cartesian_positions_angstrom": [[12.818, 7.305, -15.4], [8.345, 7.355, -15.064], [10.57, 3.383, -15.244], [5.878, 3.281, -15.098], [5.854, 5.946, -14.361], [8.28, 2.001, -14.411], [8.215, 4.564, -13.162], [1.229, 0.646, -13.28], [6.146, 0.672, -13.117], [3.514, 4.525, -13.195], [3.671, 1.808, -12.793], [12.98, 7.141, -12.7], [7.779, 7.092, -12.426], [10.378, 3.139, -12.513], [10.419, 6.032, -12.365], [5.933, 3.406, -12.334], [3.096, 1.783, -10.483], [6.196, 7.131, -10.433], [9.305, 1.83, -10.462], [12.313, 7.109, -10.436], [10.738, 4.424, -10.418], [9.214, 7.079, -10.409], [6.137, 1.806, -10.389], [4.633, 4.408, -10.389], [7.632, 4.404, -10.367], [4.645, 6.211, -9.826], [7.719, 0.922, -9.852], [3.072, 3.554, -9.783], [1.566, 0.9, -9.784], [4.62, 0.877, -9.78], [9.195, 3.57, -9.736], [7.679, 6.183, -9.739], [10.785, 6.221, -9.751], [6.129, 3.538, -9.648], [4.628, 6.217, -7.9], [7.704, 0.904, -7.914], [1.545, 0.892, -7.895], [3.071, 3.55, -7.886], [4.612, 0.884, -7.884], [10.772, 6.216, -7.87], [9.218, 3.559, -7.858], [7.687, 6.209, -7.855], [6.142, 3.546, -7.802], [4.617, 7.996, -7.272], [3.086, 5.33, -7.263], [6.164, 0.008, -7.271], [10.762, 2.665, -7.25], [7.689, 7.99, -7.247], [9.232, 5.334, -7.234], [4.596, 2.654, -7.231], [6.147, 5.332, -7.225], [7.693, 2.659, -7.227], [-0.001, 0.002, -5.364], [1.538, 2.665, -5.355], [3.08, 5.329, -5.362], [3.078, 0.0, -5.353], [4.605, 2.659, -5.345], [6.148, 5.333, -5.339], [6.157, 0.003, -5.366], [7.694, 2.657, -5.341], [9.233, 5.333, -5.346], [7.69, 0.883, -4.718], [9.23, 3.555, -4.717], [10.773, 6.221, -4.722], [1.537, 0.888, -4.724], [3.072, 3.556, -4.717], [4.609, 6.221, -4.719], [4.618, 0.885, -4.718], [6.15, 3.55, -4.718], [7.69, 6.217, -4.716], [7.692, 0.888, -2.831], [9.23, 3.553, -2.831], [10.768, 6.217, -2.831], [1.538, 0.888, -2.831], [3.077, 3.553, -2.831], [4.615, 6.217, -2.831], [4.615, 0.888, -2.831], [6.153, 3.553, -2.831], [7.692, 6.217, -2.831], [6.153, 1.776, -2.204], [7.692, 4.441, -2.204], [9.23, 7.105, -2.204], [9.23, 1.776, -2.204], [10.768, 4.441, -2.204], [12.307, 7.105, -2.204], [3.077, 1.776, -2.204], [4.615, 4.441, -2.204], [6.153, 7.105, -2.204], [6.153, 1.776, -0.317], [7.692, 4.441, -0.317], [9.23, 7.105, -0.317], [9.23, 1.776, -0.317], [10.768, 4.441, -0.317], [12.307, 7.105, -0.317], [3.077, 1.776, -0.317], [4.615, 4.441, -0.317], [6.153, 7.105, -0.317], [0.0, 0.0, 0.307], [1.538, 2.664, 0.307], [3.077, 5.329, 0.307], [3.077, 0.0, 0.307], [4.615, 2.664, 0.307], [6.153, 5.329, 0.307], [6.153, 0.0, 0.307], [7.692, 2.664, 0.307], [9.23, 5.329, 0.307], [0.0, 0.0, 2.2], [1.538, 2.664, 2.2], [3.077, 5.329, 2.2], [3.077, 0.0, 2.2], [4.615, 2.664, 2.2], [6.153, 5.329, 2.2], [6.153, 0.0, 2.2], [7.692, 2.664, 2.2], [9.23, 5.329, 2.2], [6.153, 1.776, 2.831], [7.692, 4.441, 2.831], [9.23, 7.105, 2.831], [9.23, 1.776, 2.831], [10.768, 4.441, 2.831], [12.307, 7.105, 2.831], [3.077, 1.776, 2.831], [4.615, 4.441, 2.831], [6.153, 7.105, 2.831], [6.151, 1.775, 4.707], [7.7, 4.44, 4.717], [9.236, 7.102, 4.718], [9.228, 1.778, 4.72], [10.766, 4.442, 4.733], [12.304, 7.102, 4.717], [3.076, 1.788, 4.715], [4.613, 4.434, 4.721], [6.148, 7.104, 4.72], [7.685, 0.884, 5.333], [9.231, 3.551, 5.375], [10.773, 6.217, 5.37], [1.54, 0.895, 5.334], [3.073, 3.557, 5.375], [4.606, 6.208, 5.343], [4.609, 0.89, 5.325], [6.163, 3.548, 5.328], [7.695, 6.216, 5.334], [6.17, 3.544, 7.207], [4.607, 0.9, 7.201], [7.685, 0.88, 7.214], [1.536, 0.881, 7.22], [7.685, 6.218, 7.221], [4.624, 6.222, 7.232], [10.768, 6.224, 7.268], [9.228, 3.552, 7.278], [3.082, 3.551, 7.276], [6.158, 5.325, 7.817], [4.64, 2.665, 7.853], [3.065, -0.002, 7.811], [7.687, 2.64, 7.868], [4.621, 7.991, 7.831], [6.136, 0.023, 7.852], [12.318, 5.335, 7.895], [9.224, 5.344, 7.893], [10.766, 2.648, 7.896], [4.947, 2.944, 9.715], [7.804, 2.238, 9.736], [5.7, 0.132, 9.702], [5.984, 5.076, 9.672], [3.353, -0.046, 9.667], [9.152, 0.265, 9.694], [9.239, 5.466, 9.775], [12.383, 5.299, 9.78], [10.698, 2.602, 9.781], [4.643, 6.433, 11.147], [7.482, 6.076, 11.163], [1.784, 0.77, 11.197], [9.046, 3.591, 11.152], [3.182, 3.38, 11.156], [10.884, 6.445, 11.204], [6.155, 1.727, 11.439], [6.087, 4.261, 12.747], [4.102, 0.157, 12.738], [8.278, 0.354, 12.762], [10.766, 4.451, 13.095], [6.119, 6.971, 13.664], [3.976, 2.792, 13.802], [8.279, 2.882, 13.845], [1.512, 1.625, 14.431], [3.833, 5.584, 14.626], [8.413, 5.571, 14.674], [6.144, 1.466, 14.762], [8.482, 0.225, 15.615], [10.707, 4.247, 15.752], [3.753, 0.223, 15.563], [6.131, 4.212, 15.641], [6.136, 6.874, 16.531], [3.836, 2.914, 16.593], [10.741, 6.908, 16.585], [8.404, 2.896, 16.648], [6.138, 1.546, 17.7], [8.41, 5.58, 17.646], [1.515, 1.533, 17.314], [3.875, 5.639, 17.476], [8.418, 0.236, 18.554], [10.761, 4.263, 18.45], [3.796, 0.238, 18.422], [6.104, 4.227, 18.537], [3.84, 2.845, 19.421], [6.146, 6.867, 19.482], [8.411, 2.96, 19.571], [10.632, 6.957, 19.575]]}}, {"contact_face": "(111)", "contact_strains_percent": [1.7, 1.7], "area_angstrom2": 57.4, "formula": "C56In18Pd23Si63", "electron_barrier_eV": 1.58, "hole_barrier_eV": 1.33, "interface_energy_J_per_m2": 1.6, "rough_electron_barrier_at_the_opposite_face_eV": 0.89, "k_mesh": [4, 4, 1], "largest_force_eV_per_angstrom": 0.032, "relaxation_settled": true, "thickest_mixed_layer_angstrom": 0.4, "contact_atoms": 41, "contact_atoms_over_3.6_angstrom_from_the_semiconductors": 24, "structure_from_the_learned_potential": {"lattice_angstrom": [[6.153, 5.329, 0.0], [-7.692, 2.664, 0.0], [-3.569, 0.03, 35.442]], "species": ["In", "In", "In", "Pd", "Pd", "In", "In", "In", "Pd", "Pd", "Pd", "Pd", "Si", "Pd", "Si", "Si", "Si", "Si", "Si", "Si", "Si", "C", "C", "C", "C", "C", "C", "C", "Si", "Si", "Si", "Si", "Si", "Si", "Si", "C", "C", "C", "C", "C", "C", "C", "Si", "Si", "Si", "Si", "Si", "Si", "Si", "C", "C", "C", "C", "C", "C", "C", "Si", "Si", "Si", "Si", "Si", "Si", "Si", "C", "C", "C", "C", "C", "C", "C", "Si", "Si", "Si", "Si", "Si", "Si", "Si", "C", "C", "C", "C", "C", "C", "C", "Si", "Si", "Si", "Si", "Si", "Si", "Si", "C", "C", "C", "C", "C", "C", "C", "Si", "Si", "Si", "Si", "Si", "Si", "Si", "C", "C", "C", "C", "C", "C", "C", "Si", "Si", "Si", "Si", "Si", "Si", "Si", "C", "C", "C", "C", "C", "C", "C", "Si", "Si", "Si", "Si", "Si", "Si", "Pd", "Pd", "Pd", "Pd", "Pd", "Pd", "In", "In", "In", "Pd", "In", "In", "In", "Pd", "Pd", "Pd", "In", "In", "In", "Pd", "Pd", "Pd", "In", "In", "In", "Pd", "Pd", "Pd"], "cartesian_positions_angstrom": [[-0.568, 6.218, -15.533], [2.599, 2.673, -15.613], [-2.042, 1.674, -15.492], [-4.639, 2.662, -14.852], [0.051, 3.528, -14.806], [-2.306, 4.549, -13.402], [0.331, 1.035, -13.441], [2.045, 5.071, -13.452], [4.634, 4.446, -12.846], [-0.236, 6.508, -12.792], [-2.388, 1.849, -12.77], [2.69, 2.319, -12.808], [-4.586, 2.672, -12.479], [0.017, 3.561, -12.042], [4.616, 4.443, -10.497], [0.034, 7.098, -10.439], [-4.64, 4.417, -10.445], [-3.089, 1.814, -10.431], [-1.525, 4.444, -10.336], [1.534, 4.431, -10.328], [-0.009, 1.787, -10.335], [-1.539, 6.229, -9.801], [3.087, 3.55, -9.804], [-1.548, 0.884, -9.8], [1.555, 6.211, -9.76], [-3.079, 3.577, -9.761], [-6.17, 3.544, -9.766], [-0.001, 3.554, -9.672], [-1.539, 6.226, -7.884], [3.084, 3.552, -7.885], [-1.543, 0.885, -7.882], [1.543, 6.216, -7.866], [-3.076, 3.562, -7.867], [-6.158, 3.552, -7.87], [0.0, 3.554, -7.8], [-3.072, 5.335, -7.258], [3.079, 5.325, -7.258], [6.149, 5.332, -7.259], [-4.615, 2.666, -7.26], [1.549, 2.663, -7.247], [-1.546, 2.659, -7.246], [-0.002, 5.34, -7.245], [-4.614, 2.666, -5.353], [-3.074, 5.333, -5.353], [-1.542, 2.662, -5.344], [0.0, 5.336, -5.344], [-0.001, 0.001, -5.354], [1.546, 2.663, -5.344], [3.079, 5.328, -5.353], [-6.154, 3.551, -4.724], [3.08, 3.554, -4.722], [-3.077, 3.555, -4.724], [-1.539, 6.22, -4.722], [-1.538, 0.887, -4.722], [0.001, 3.553, -4.725], [1.542, 6.218, -4.724], [-6.153, 3.553, -2.831], [3.077, 3.553, -2.831], [-3.077, 3.553, -2.831], [-1.538, 6.217, -2.831], [-1.538, 0.888, -2.831], [0.0, 3.553, -2.831], [1.538, 6.217, -2.831], [0.0, 1.776, -2.204], [1.538, 4.441, -2.204], [-4.615, 4.441, -2.204], [4.615, 4.441, -2.204], [-3.077, 1.776, -2.204], [-1.538, 4.441, -2.204], [0.0, 7.105, -2.204], [0.0, 1.776, -0.317], [1.538, 4.441, -0.317], [-4.615, 4.441, -0.317], [4.615, 4.441, -0.317], [-3.077, 1.776, -0.317], [-1.538, 4.441, -0.317], [0.0, 7.105, -0.317], [-4.615, 2.664, 0.307], [-3.077, 5.329, 0.307], [-1.538, 2.664, 0.307], [0.0, 5.329, 0.307], [0.0, 0.0, 0.307], [1.538, 2.664, 0.307], [3.077, 5.329, 0.307], [-4.615, 2.664, 2.2], [-3.077, 5.329, 2.2], [-1.538, 2.664, 2.2], [0.0, 5.329, 2.2], [0.0, 0.0, 2.2], [1.538, 2.664, 2.2], [3.077, 5.329, 2.2], [0.0, 1.776, 2.831], [1.538, 4.441, 2.831], [-4.615, 4.441, 2.831], [4.615, 4.441, 2.831], [-3.077, 1.776, 2.831], [-1.538, 4.441, 2.831], [0.0, 7.105, 2.831], [-0.007, 1.772, 4.735], [1.533, 4.43, 4.718], [-4.615, 4.44, 4.71], [4.614, 4.448, 4.73], [-3.069, 1.769, 4.713], [-1.531, 4.443, 4.721], [-0.008, 7.104, 4.715], [-6.147, 3.556, 5.328], [3.072, 3.55, 5.35], [-3.068, 3.549, 5.32], [-1.546, 6.213, 5.349], [-1.549, 0.893, 5.391], [-0.0, 3.547, 5.386], [1.54, 6.209, 5.318], [1.544, 6.207, 7.185], [-3.069, 3.542, 7.188], [3.066, 3.544, 7.236], [-6.17, 3.532, 7.217], [-1.552, 6.25, 7.256], [0.007, 3.555, 7.3], [-1.521, 0.877, 7.332], [-4.591, 2.64, 7.786], [0.012, 0.005, 7.826], [-0.006, 5.358, 7.835], [-3.096, 5.312, 7.84], [3.055, 5.311, 7.89], [1.555, 2.652, 7.9], [-1.551, 2.686, 7.927], [-3.274, 4.948, 9.668], [-4.562, 2.827, 9.673], [0.234, 5.659, 9.681], [2.603, 5.204, 9.735], [1.709, 2.351, 9.794], [-1.763, 2.888, 9.814], [-7.055, 2.678, 9.88], [-1.437, 5.045, 11.157], [3.382, 3.582, 11.341], [-2.647, 1.291, 11.331], [-0.054, 2.415, 11.376], [0.75, 7.1, 11.752], [5.692, 5.059, 12.33], [1.079, 4.566, 12.636], [-3.575, 3.685, 12.572], [1.655, 1.808, 13.573], [-1.088, 2.641, 14.044], [3.61, 3.671, 14.278], [0.531, 7.099, 14.414], [1.01, 4.406, 15.423], [-3.613, 3.639, 15.305], [5.637, 5.403, 15.102], [1.526, 1.775, 16.299], [3.052, 6.227, 16.123], [-1.548, 5.364, 16.105], [0.524, 7.027, 17.175], [3.562, 3.579, 17.092], [-1.086, 2.683, 16.837], [1.008, 4.403, 18.205], [-3.573, 3.558, 18.004], [5.635, 5.362, 17.891], [1.566, 1.709, 19.178], [3.12, 6.219, 19.021], [-1.556, 5.4, 19.028]]}, "structure_relaxed_in_r2scan": {"lattice_angstrom": [[6.153, 5.329, 0.0], [-7.692, 2.664, 0.0], [-3.572, -0.012, 35.457]], "species": ["In", "In", "In", "Pd", "Pd", "In", "In", "In", "Pd", "Pd", "Pd", "Pd", "Si", "Pd", "Si", "Si", "Si", "Si", "Si", "Si", "Si", "C", "C", "C", "C", "C", "C", "C", "Si", "Si", "Si", "Si", "Si", "Si", "Si", "C", "C", "C", "C", "C", "C", "C", "Si", "Si", "Si", "Si", "Si", "Si", "Si", "C", "C", "C", "C", "C", "C", "C", "Si", "Si", "Si", "Si", "Si", "Si", "Si", "C", "C", "C", "C", "C", "C", "C", "Si", "Si", "Si", "Si", "Si", "Si", "Si", "C", "C", "C", "C", "C", "C", "C", "Si", "Si", "Si", "Si", "Si", "Si", "Si", "C", "C", "C", "C", "C", "C", "C", "Si", "Si", "Si", "Si", "Si", "Si", "Si", "C", "C", "C", "C", "C", "C", "C", "Si", "Si", "Si", "Si", "Si", "Si", "Si", "C", "C", "C", "C", "C", "C", "C", "Si", "Si", "Si", "Si", "Si", "Si", "Pd", "Pd", "Pd", "Pd", "Pd", "Pd", "In", "In", "In", "Pd", "In", "In", "In", "Pd", "Pd", "Pd", "In", "In", "In", "Pd", "Pd", "Pd", "In", "In", "In", "Pd", "Pd", "Pd"], "cartesian_positions_angstrom": [[-0.562, 6.241, -15.512], [2.62, 2.736, -15.604], [-2.051, 1.738, -15.504], [-4.696, 2.737, -14.825], [0.065, 3.517, -14.808], [-2.28, 4.557, -13.434], [0.291, 1.086, -13.424], [1.995, 5.023, -13.406], [4.624, 4.448, -12.815], [-0.259, 6.586, -12.807], [-2.478, 1.802, -12.81], [2.742, 2.321, -12.807], [-4.605, 2.696, -12.433], [-0.026, 3.548, -12.005], [4.617, 4.438, -10.474], [0.032, 7.087, -10.446], [-4.64, 4.416, -10.443], [-3.075, 1.805, -10.448], [-1.56, 4.45, -10.33], [1.562, 4.449, -10.341], [0.002, 1.742, -10.34], [-1.542, 6.224, -9.784], [3.091, 3.548, -9.784], [-1.544, 0.874, -9.781], [1.563, 6.212, -9.758], [-3.084, 3.566, -9.752], [-6.162, 3.531, -9.751], [0.003, 3.546, -9.738], [-1.544, 6.221, -7.879], [3.086, 3.552, -7.879], [-1.539, 0.877, -7.877], [1.55, 6.214, -7.875], [-3.079, 3.558, -7.872], [-6.157, 3.542, -7.872], [0.001, 3.549, -7.835], [-3.075, 5.329, -7.245], [3.08, 5.323, -7.246], [6.152, 5.325, -7.245], [-4.614, 2.661, -7.25], [1.545, 2.66, -7.252], [-1.541, 2.658, -7.252], [0.0, 5.332, -7.256], [-4.614, 2.663, -5.353], [-3.076, 5.329, -5.351], [-1.539, 2.66, -5.35], [0.0, 5.33, -5.352], [-0.0, -0.003, -5.35], [1.542, 2.662, -5.35], [3.079, 5.326, -5.351], [-6.153, 3.551, -4.723], [3.078, 3.552, -4.721], [-3.076, 3.552, -4.724], [-1.538, 6.216, -4.722], [-1.538, 0.886, -4.721], [0.001, 3.551, -4.726], [1.54, 6.216, -4.724], [-6.153, 3.553, -2.831], [3.077, 3.553, -2.831], [-3.077, 3.553, -2.831], [-1.538, 6.217, -2.831], [-1.538, 0.888, -2.831], [0.0, 3.553, -2.831], [1.538, 6.217, -2.831], [0.0, 1.776, -2.204], [1.538, 4.441, -2.204], [-4.615, 4.441, -2.204], [4.615, 4.441, -2.204], [-3.077, 1.776, -2.204], [-1.538, 4.441, -2.204], [0.0, 7.105, -2.204], [0.0, 1.776, -0.317], [1.538, 4.441, -0.317], [-4.615, 4.441, -0.317], [4.615, 4.441, -0.317], [-3.077, 1.776, -0.317], [-1.538, 4.441, -0.317], [0.0, 7.105, -0.317], [-4.615, 2.664, 0.307], [-3.077, 5.329, 0.307], [-1.538, 2.664, 0.307], [0.0, 5.329, 0.307], [0.0, 0.0, 0.307], [1.538, 2.664, 0.307], [3.077, 5.329, 0.307], [-4.615, 2.664, 2.2], [-3.077, 5.329, 2.2], [-1.538, 2.664, 2.2], [0.0, 5.329, 2.2], [0.0, 0.0, 2.2], [1.538, 2.664, 2.2], [3.077, 5.329, 2.2], [0.0, 1.776, 2.831], [1.538, 4.441, 2.831], [-4.615, 4.441, 2.831], [4.615, 4.441, 2.831], [-3.077, 1.776, 2.831], [-1.538, 4.441, 2.831], [0.0, 7.105, 2.831], [-0.008, 1.772, 4.736], [1.532, 4.432, 4.719], [-4.616, 4.442, 4.713], [4.612, 4.448, 4.733], [-3.07, 1.77, 4.714], [-1.532, 4.443, 4.72], [-0.01, 7.104, 4.717], [-6.147, 3.555, 5.328], [3.069, 3.554, 5.35], [-3.071, 3.55, 5.313], [-1.549, 6.211, 5.342], [-1.55, 0.893, 5.388], [-0.001, 3.547, 5.377], [1.54, 6.212, 5.313], [1.542, 6.209, 7.178], [-3.071, 3.541, 7.177], [3.061, 3.543, 7.24], [-6.175, 3.524, 7.219], [-1.556, 6.24, 7.246], [0.004, 3.547, 7.291], [-1.524, 0.878, 7.331], [-4.593, 2.64, 7.783], [0.01, -0.007, 7.821], [-0.007, 5.351, 7.815], [-3.102, 5.309, 7.829], [3.048, 5.314, 7.897], [1.55, 2.638, 7.901], [-1.556, 2.69, 7.917], [-3.271, 4.963, 9.654], [-4.564, 2.874, 9.663], [0.205, 5.686, 9.645], [2.596, 5.231, 9.734], [1.684, 2.279, 9.783], [-1.793, 2.921, 9.79], [-7.102, 2.628, 9.902], [-1.448, 5.104, 11.131], [3.333, 3.586, 11.311], [-2.631, 1.305, 11.336], [-0.067, 2.473, 11.369], [0.783, 7.179, 11.761], [5.69, 5.089, 12.375], [1.086, 4.62, 12.622], [-3.531, 3.728, 12.608], [1.658, 1.895, 13.593], [-1.08, 2.607, 14.066], [3.663, 3.677, 14.283], [0.558, 7.108, 14.413], [1.048, 4.386, 15.439], [-3.563, 3.652, 15.334], [5.684, 5.375, 15.161], [1.566, 1.779, 16.311], [3.082, 6.209, 16.126], [-1.503, 5.352, 16.129], [0.573, 7.062, 17.186], [3.565, 3.603, 17.154], [-1.044, 2.643, 16.812], [0.993, 4.413, 18.241], [-3.536, 3.56, 18.03], [5.672, 5.362, 17.935], [1.567, 1.751, 19.188], [3.111, 6.181, 18.991], [-1.553, 5.408, 19.046]]}}], "notes_on_the_results": {"notes": ["the search could add or remove atoms at the chemical potentials given, as if from a reservoir, and the interface energy includes what that gained; had the two crystals been their only source, with pure elements left over, the same cells would give 2.32 J/m², or less if those elements reacted in turn"]}, "run_times": ["structure search with the learned potential PET-MAD, 2 runs (160 to 207 atoms): 642 to 928 s each on 16 vCPUs (AMD EPYC).", "r²SCAN relaxation in our DFT code, 2 runs (160 to 207 atoms): 183 to 745 s each on 16 vCPUs (Intel Xeon).", "r²SCAN single point in our DFT code (207 atoms): 1,375 s on 16 vCPUs (Intel Xeon).", "r²SCAN single point in our DFT code (160 atoms): 177 s on 16 vCPUs (Intel Xeon)."]}